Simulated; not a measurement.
{"formula": "Li2O", "space_group": "Fm-3m", "property": "the elastic constants, and the bulk, shear and Young's moduli", "method": {"name": "small strains, starting from the crystal as relaxed in BLYP", "program": "our DFT code", "run_in": "BLYP", "as_run": ["Our DFT code strained the relaxed crystal, in BLYP."], "in_general": "The cell is strained slightly along each independent direction, its atoms are relaxed, and the elastic constants are read from the stresses, in the ground state's own method and magnetic order. The moduli are Hill's means for a dense polycrystal at 0 K. They say how a perfect crystal gives at first, and nothing of when it yields or breaks. Our DFT code, VASP or ABINIT gives the forces and stresses, and our own scripts fit the constants to them. Outside our DFT code they also relax the atoms, and they correct VASP's stress for its cutoff."}, "notes": ["Our DFT code strained the relaxed crystal, in BLYP."], "structure": {"cell": {"a": 4.639}, "sites": [["Li", "8c", 0.25, 0.25, 0.25], ["O", "4a", 0, 0, 0]], "relaxed_in": "BLYP", "starting_structure": "a measured one from the Crystallography Open Database"}, "values": {"bulk_modulus_in_GPa": 78, "shear_modulus_in_GPa": 68, "Young's_modulus_in_GPa": 158}, "notes_on_the_results": {"notes": ["Elastic constants in GPa (atoms relaxed under strains of about 1%): C₁₁ = 203, C₁₂ = 16.2, C₄₄ = 54.4.", "A polycrystal, by Hill's mean: bulk modulus 78.4 GPa, shear modulus 67.6 GPa, Young's modulus 158 GPa, Poisson's ratio 0.17."]}, "run_times": {"this_calculation": ["Our DFT code, BLYP relaxation in a fixed cell for the elastic constants, 2 runs (3 atoms, 9×9×9 k-mesh): 2 s (3 steps) and 4 s (2 steps) on 4 vCPUs (Intel Xeon)."]}}